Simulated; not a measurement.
{"series": "Capture at the levels of Ge_N in β-Si₃N₄", "what_changes": "the charge", "about": "These values are gathered from the members' own records, and the series may have further members that aren't given here. A pair of members is compared in the methods that have both. The methods disagree on it if two put it in opposite orders, each by more than any stated margin, and it's otherwise too close to tell if one is within that margin. Signs are counted likewise. A percentage is null where the mean size is within the margin. Agreement between methods doesn't show that they're right.", "quantities": [{"quantity": "the level above the valence band, in eV", "methods_and_checks": ["DFT, in supercells of 120 to 224 sites, with the screened hybrid HSE06, r²SCAN with 1/ε∞ of exact exchange (DD-r²SCAN), the middle-range hybrid HISS and plain r²SCAN. Each has its own band edges and its own curves, along the line between the two charges' minima. A small v is a vacancy. HSE06's levels passed their lab check, missing 55 measured ones, mostly in Si, Ge and GaN, by 0.13 eV on average (10% of the gap), while HISS's and r²SCAN's failed it. HSE06's differences within a host missed by 0.14 eV, nearly their own mean size, its only three in oxides were about 0.4 eV too shallow, and no gate oxide or silicon nitride was checked."], "members": [{"member": "(+2/+1)", "note": "It lies on site 1 of N's 2 kinds (3 Si at a mean 1.73 Å in the crystal). +2 is never the stable charge. It's outside the gap in r²SCAN.", "HSE06": 0.28, "DD-r²SCAN": 0.78, "HISS": 0.62}, {"member": "(+1/0)", "note": "It lies on site 1 of N's 2 kinds (3 Si at a mean 1.73 Å in the crystal). 0 is never the stable charge. Its own record has further notes.", "HSE06": 3.45, "DD-r²SCAN": 3.93, "HISS": 3.96, "r²SCAN": 2.75}, {"member": "(-2/-3)", "note": "It lies on site 2 of N's 2 kinds (3 Si at a mean 1.74 Å in the crystal). -2 is never the stable charge. Its own record has further notes. In Ge_N(-2), Ge has left its site. In Ge_N(-3), Ge has left its site.", "HSE06": 5.09, "DD-r²SCAN": 5.83, "HISS": 5.8, "r²SCAN": 4.53}]}, {"quantity": "the mean of the two charges' relaxation energies, in eV", "methods_and_checks": ["DFT, in supercells of 120 to 224 sites, with the screened hybrid HSE06, r²SCAN with 1/ε∞ of exact exchange (DD-r²SCAN), the middle-range hybrid HISS and plain r²SCAN. Each has its own band edges and its own curves, along the line between the two charges' minima. A small v is a vacancy. These missed their lab check: 20 in HSE06, mostly in GaN, were too large by 0.17 eV on average (53% of their mean), as an offset and not a factor, though changes within a host were good to 28%."], "members": [{"member": "(+2/+1)", "note": "It lies on site 1 of N's 2 kinds (3 Si at a mean 1.73 Å in the crystal). +2 is never the stable charge. r²SCAN's rests on an extended curve.", "HSE06": 0.81, "DD-r²SCAN": 0.88, "HISS": 0.92, "r²SCAN": 0.69}, {"member": "(+1/0)", "note": "It lies on site 1 of N's 2 kinds (3 Si at a mean 1.73 Å in the crystal). 0 is never the stable charge. Its own record has further notes.", "HSE06": 1.2, "DD-r²SCAN": 1.28, "HISS": 1.31, "r²SCAN": 1.16}, {"member": "(-2/-3)", "note": "It lies on site 2 of N's 2 kinds (3 Si at a mean 1.74 Å in the crystal). -2 is never the stable charge. Its own record has further notes. In Ge_N(-2), Ge has left its site. In Ge_N(-3), Ge has left its site.", "HSE06": 1.58, "DD-r²SCAN": 1.67, "HISS": 1.72}]}, {"quantity": "the classical barrier to capturing an electron, in eV, where the level is in the gap and the curves give one under 2.5", "methods_and_checks": ["DFT, in supercells of 120 to 224 sites, with the screened hybrid HSE06, r²SCAN with 1/ε∞ of exact exchange (DD-r²SCAN), the middle-range hybrid HISS and plain r²SCAN. Each has its own band edges and its own curves, along the line between the two charges' minima. A small v is a vacancy. These missed their lab check: half of 16 in HSE06 were 0.12 to 2.3 eV where the measured activation energy is under 0.09, so a high one doesn't show that the real capture is slow."], "members": [{"member": "(+2/+1)", "note": "It lies on site 1 of N's 2 kinds (3 Si at a mean 1.73 Å in the crystal). +2 is never the stable charge. HSE06's is over 2.5."}, {"member": "(+1/0)", "note": "It lies on site 1 of N's 2 kinds (3 Si at a mean 1.73 Å in the crystal). 0 is never the stable charge. Its own record has further notes. HSE06's and r²SCAN's rest on an extended curve."}, {"member": "(-2/-3)", "note": "It lies on site 2 of N's 2 kinds (3 Si at a mean 1.74 Å in the crystal). -2 is never the stable charge. Its own record has further notes. In Ge_N(-2), Ge has left its site. In Ge_N(-3), Ge has left its site.", "DD-r²SCAN": 0.04}]}, {"quantity": "the classical barrier to capturing a hole, in eV, where the level is in the gap and the curves give one under 2.5", "methods_and_checks": ["DFT, in supercells of 120 to 224 sites, with the screened hybrid HSE06, r²SCAN with 1/ε∞ of exact exchange (DD-r²SCAN), the middle-range hybrid HISS and plain r²SCAN. Each has its own band edges and its own curves, along the line between the two charges' minima. A small v is a vacancy. These missed their lab check: half of 16 in HSE06 were 0.12 to 2.3 eV where the measured activation energy is under 0.09, so a high one doesn't show that the real capture is slow."], "members": [{"member": "(+2/+1)", "note": "It lies on site 1 of N's 2 kinds (3 Si at a mean 1.73 Å in the crystal). +2 is never the stable charge.", "HSE06": 0.08, "DD-r²SCAN": 0.0, "HISS": 0.02}, {"member": "(+1/0)", "note": "It lies on site 1 of N's 2 kinds (3 Si at a mean 1.73 Å in the crystal). 0 is never the stable charge. Its own record has further notes. HSE06's is not found, as the level stops moving."}, {"member": "(-2/-3)", "note": "It lies on site 2 of N's 2 kinds (3 Si at a mean 1.74 Å in the crystal). -2 is never the stable charge. Its own record has further notes. In Ge_N(-2), Ge has left its site. In Ge_N(-3), Ge has left its site. HSE06's and r²SCAN's rest on an extended curve."}]}]}